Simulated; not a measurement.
{"formula": "Ba3Zn2Ge2", "space_group": "C2/m", "property": "relaxed structure and formation energy", "method": {"name": "r²SCAN", "program": "dft", "known_error": "On alloys and other crystals with few anions or none in our tests, it missed measured formation enthalpies by 0.05 eV per atom and volumes by 1.5% on average. Its competing phases and elements may have used any of our builds. Put on one zero, their energies agreed within 0.13 meV per atom in nine of ten, but about one magnetic run in fifty ended in another state."}, "notes": ["A learned potential took the relaxation's first steps, and DFT finished it. No distortion of lower symmetry was looked for, except any that an order of spins or orbitals brings, so the crystal may be unstable against one.", "The hull is built from a list of measured and predicted phases of these elements, in the same method. Most of those were relaxed by a learned potential and then loosely by DFT, which in a few left the potential's cell as it was.", "The states at the Fermi level are averaged over about 0.1 eV.", "A label such as Ba1 counts that element's sites, in the structure's order.", "The formation energy is relative to bcc Ba, hcp Zn and diamond Ge.", "Our list of phases has no other structure of this formula, so none was compared."], "structure": {"cell": {"a": 12.253, "b": 4.939, "c": 7.824, "beta": 112.59}, "sites": [["Ba", "2a", 0, 0, 0], ["Ba", "4i", 0.1735, 0, 0.6206], ["Zn", "4i", 0.305, 0, 0.0771], ["Ge", "4i", 0.4852, 0, 0.6593]], "relaxed_in": "r²SCAN", "before_relaxation": {"source": "a calculated one from the Alexandria database", "space_group": "C2/m", "cell": {"a": 12.377, "b": 4.967, "c": 7.887, "beta": 112.76}, "sites": [["Ba", "2a", 0, 0, 0], ["Ba", "4i", 0.1749, 0, 0.62], ["Zn", "4i", 0.3059, 0, 0.0774], ["Ge", "4i", 0.4833, 0, 0.6576]]}}, "values": {"formation_energy_eV_per_atom": -0.475, "energy_above_hull_meV_per_atom": 88, "cohesive_energy_eV_per_atom": 2.88, "band_gap_eV": 0.0, "states_at_fermi_level_per_eV_per_atom": 0.51, "unenhanced_sommerfeld_coefficient_mJ_per_K2_per_mol_of_atoms": 1.21, "density_g_per_cm3": 5.23, "volume_Å3_per_atom": 31.22, "magnetic_order": "none", "dimensions_of_bonding": 3, "is_polar": false, "nearest_neighbours_Å": {"Zn–Ge": 2.61, "Ba–Zn": 3.31}, "neighbours": {"Ba1": "6 Zn (2 at 3.55 and 4 at 3.64 Å) and 4 Ge at 3.59 Å", "Ba2": "3 Zn (1 at 3.31 and 2 at 3.36 Å), 5 Ge (2 at 3.38, 2 at 3.47 and 1 at 3.71 Å) and 3 Ba (1 at 3.93 and 2 at 3.99 Å)", "Zn": "1 Ge at 2.61 Å, 2 Zn at 2.85 Å and 6 Ba at 3.31 to 3.64 Å", "Ge": "1 Zn at 2.61 Å, 1 Ge at 2.65 Å (Zn–Ge–Ge 107°) and 7 Ba at 3.38 to 3.71 Å"}, "lowest_mixture_of_other_formulas": [{"formula": "BaZnGe", "space_group": "P6_3/mmc", "share_of_atoms": 0.5, "formation_energy_eV_per_atom": -0.596, "structure_is_from": "the Materials Project"}, {"formula": "Ba2Ge", "space_group": "Pnma", "share_of_atoms": 0.357, "formation_energy_eV_per_atom": -0.64, "structure_is_from": "the Materials Project"}, {"formula": "BaZn5", "space_group": "Cmcm", "share_of_atoms": 0.143, "formation_energy_eV_per_atom": -0.26, "structure_is_from": "the Materials Project"}], "energy_above_that_mixture_meV_per_atom": 88}, "notes_on_the_results": {"notes": ["No moments survive from a start with parallel spins."]}, "run_times": {"relaxation_and_ground_state": ["The learned potential PET-MAD, first guess at the structure, which DFT may not use (7 atoms): 14 s on 4 vCPUs (AMD EPYC).", "r²SCAN single point, 3 runs (7 atoms): from 11 s (180 k-points, light settings) to 19 s (50 k-points, spin-polarised) on 4 vCPUs (AMD EPYC), summing to 47 s.", "r²SCAN single point (7 atoms, 480 k-points): 11 s on 16 vCPUs (AMD EPYC).", "r²SCAN relaxation (7 atoms, 200 k-points, 6 steps): 11 s on 16 vCPUs (AMD EPYC).", "r²SCAN single point with band energies (7 atoms, 240 k-points, bands at 282 k-points): 12 s on 16 vCPUs (AMD EPYC).", "Together these used 13 vCPU-minutes."]}}